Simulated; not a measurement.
{"formula": "Cs2Pd2ThTe4", "space_group": "C2/m", "property": "band gap", "method": {"name": "HSE06, without phonons or spin–orbit coupling, but for the values that name the coupling", "program": "dft", "known_error": "In our tests HSE06 closed several narrow gaps, of up to 0.3 eV, and an optical one of 0.75 eV. A zero can also be false where the real crystal has a lower symmetry."}, "notes": ["The calculation keeps the crystal's symmetry, so it could miss a gap that needs orbitals or charges to order, or atoms to pair."], "structure": {"cell": {"a": 16.082, "b": 4.427, "c": 8.983, "beta": 107.02}, "sites": [["Cs", "4i", 0.1368, 0, 0.56], ["Pd", "4i", 0.3179, 0, 0.005], ["Th", "2a", 0, 0, 0], ["Te", "4i", 0.2013, 0, 0.1663], ["Te", "4i", 0.4821, 0, 0.2356]], "relaxed_in": "r²SCAN+rVV10", "starting_structure": "a calculated one from the Alexandria database"}, "values": {"band_gap_eV": 0.0, "band_gap_with_spin_orbit_eV": 0.0}, "ground_state": {"method": "r²SCAN+rVV10", "program": "dft", "energy_above_hull_meV_per_atom": 50, "band_gap_eV": 0.0, "band_gap_with_spin_orbit_eV": 0.0, "magnetic_order": "none"}, "notes_on_the_results": {"notes": ["When HSE06 is made self-consistent with spin–orbit coupling, there is still no gap."]}, "run_times": {"this_property": ["HSE06 single point with band energies (9 atoms, 60 k-points, bands at 9 k-points): 38 s on 16 vCPUs (Intel Xeon).", "HSE06 single point (9 atoms, 60 k-points): 31 s on 16 vCPUs (Intel Xeon).", "r²SCAN+SOC single point with band energies (9 atoms, 96 k-points, with a search for the band edges over many further k-points): 57 s on 16 vCPUs (Intel Xeon).", "HSE06+SOC single point with band energies (9 atoms, 60 k-points, bands at 4 k-points): 6.2 min on 32 vCPUs (Intel Xeon).", "r²SCAN single point (9 atoms, 36 k-points): 14 s on 4 vCPUs (Intel Xeon).", "r²SCAN single point (9 atoms, 288 k-points): 14 s on 16 vCPUs (Intel Xeon).", "r²SCAN single point with band energies (9 atoms, 160 k-points, bands at 214 k-points): 13 s on 16 vCPUs (Intel Xeon).", "Together these used 4.0 vCPU-hours."]}}